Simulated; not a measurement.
{"formula": "RbInPaCl6", "space_group": "P-31c", "property": "magnetic ordering temperature, exchange couplings and magnons", "method": {"name": "r²SCAN+rVV10 fit to collinear orders' energies, with a classical Monte Carlo", "program": "The DFT code and UppASD 6.0.2", "known_error": "Our tests had too few crystals with such spins to give its error."}, "notes": ["These values belong to the calculated collinear order, which may well not be the real one, and another order would have others.", "The couplings are from the energies of collinear orders, with the relaxed crystal held. 9 runs were made, in cells of up to 36 atoms. The k-meshes have 9 to 18 points.", "The remaining notes are on the crystal's structure and ground state.", "Few compounds of Pa have been made, so a missing competing phase is likelier than usual.", "A partly filled 5f shell has several states in r²SCAN, and a calculation can end in one that is up to 0.1 eV per atom above the lowest, with another gap and another ranking of the magnetic orders.", "r²SCAN puts the filled 5f levels of protactinium too high and the empty ones too low, so the real gap may be much wider than r²SCAN's, as it was by 1.5 to 2 eV in our tests of three dioxides.", "With spin–orbit coupling a gap in r²SCAN+rVV10 is usually too narrow, so it needn't be nearer the real one than the gap without.", "r²SCAN+rVV10 can choose the wrong magnetic order, or give one to a crystal that really has none."], "caution": "Some of these results are doubtful; see the notes after them.", "values": {"curie_temperature_K": null}, "structure": {"cell": {"a": 7.936, "c": 11.269}, "sites": [["Rb", "2c", "1/3", "2/3", 0.25], ["In", "2b", 0, 0, 0], ["Pa", "2d", "2/3", "1/3", 0.25], ["Cl", "12i", 0.0595, 0.3865, 0.6184]], "relaxed_in": "r²SCAN+rVV10", "starting_structure": "a calculated one from the Alexandria database"}, "ground_state": {"method": "r²SCAN+rVV10", "program": "dft", "energy_above_hull_meV_per_atom": 41, "magnetic_order": "ferromagnetic", "kind_of_order_is_decided_in_this_method": false}, "notes_on_the_results": {"notes": ["The fit is too poor for any of the figures below to be given as a value. Such a misfit comes from couplings of more than two spins, from orbitals that are filled differently in different orders, or from longer couplings than could be fitted.", "They are fitted to E = −Σ J e·e over pairs of unit vectors, so a positive J favours parallel spins. There are 2 couplings, out to 7.9 Å, which take in those of longer bonds. Of the couplings, 1 is too small to tell from none, and taken as none. The fit misses the energies by 0.02 meV per spin, where those energies span 0.06 meV per spin. The spins are Pa 1.0 μB, by the orders' net moments. Spin–orbit coupling is left out, and the functional describes the f moments of Pa badly, so what follows may be far from the truth.", "No coupling reaches 0.01 meV, so its spins are as good as free, and there are no values.", "The remaining notes are on the crystal's structure and ground state.", "The ground state's moments on protactinium are the spins alone, without the orbital moments that spin–orbit coupling brings. The real moments on protactinium, and their order, may be quite different, or they may vanish.", "The magnetic order is undecided, since the lowest states are too close to rank with confidence. The spins lie 7.3 Å or more apart and hardly couple, so they would be paramagnetic at all but the lowest temperatures."]}, "run_times": {"this_property": ["r²SCAN+rVV10 single point, 2 runs (18 atoms, 18 k-points, spin-polarised): 31 to 43 s each on 4 vCPUs (Intel Xeon).", "r²SCAN+rVV10 single point, 7 runs (36 atoms, spin-polarised): from 20 s (12 k-points) to 34 s (9 k-points) on 16 vCPUs, summing to 3.0 min.", "Together these used 53 vCPU-minutes."]}}